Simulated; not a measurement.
{"material": "amorphous B₈₀C₂₀ at 1.972 g/cm³", "nominal_atomic_percent": {"B": 80.0, "C": 20.0}, "how_its_cells_were_made": "Learned potentials (NEPs) cooled 6 melts of about 100 atoms (starting temperature 2800 to 3000 K) at 6.2 to 26 K/ps, at the stated density. Of several coolings of each, the amorphous one of lowest energy was annealed by the learned potential PET-MAD. The amorphous ones were 6 from NEP89. VASP, in r²SCAN+rVV10 without spin, then relaxed each glass's atoms at 0 K. Springs hindered gas molecules from forming while it was hot, and where there is Si they also hinder any O from bonding to C or H. The density is an input. So fast a quench leaves far more dangling bonds than a real film has, and the composition may really crystallise or unmix.", "cell": "Number 6 of 6. One cell's values scatter about the glass's.", "atoms_in_the_cell": {"B": 80, "C": 20}, "structure": {"method": "A learned potential's quench, last relaxed in r²SCAN+rVV10 by our DFT code.", "cubic_cell_side_angstrom": 9.763, "positions_angstrom": {"B": [[3.24, 0.75, 2.08], [6.68, 7.57, 7.13], [4.06, 0.11, 0.44], [6.4, 7.47, 8.86], [5.32, 8.92, 4.34], [6.65, 2.96, 6.16], [4.83, 4.56, 9.31], [6.01, 0.32, 0.73], [7.39, 3.51, 1.29], [6.28, 0.95, 2.3], [3.9, 2.8, 1.88], [0.22, 4.35, 1.51], [6.41, 7.16, 2.67], [5.3, 1.28, 9.22], [0.46, 7.36, 2.89], [0.71, 9.22, 0.72], [4.32, 9.75, 7.03], [6.62, 9.1, 8.03], [9.02, 7.91, 6.71], [3.67, 5.85, 9.24], [3.54, 7.88, 6.99], [3.21, 9.06, 8.16], [0.54, 0.07, 7.25], [2.66, 9.32, 4.5], [4.71, 2.95, 0.3], [8.6, 6.75, 5.39], [7.55, 7.21, 0.48], [9.65, 6.16, 1.56], [4.32, 1.94, 4.78], [4.06, 8.84, 5.44], [4.56, 1.65, 2.97], [7.26, 6.03, 7.79], [9.39, 6.28, 3.82], [0.35, 7.83, 9.29], [5.43, 6.12, 0.29], [1.52, 8.62, 2.2], [6.29, 3.62, 9.66], [6.25, 4.73, 8.42], [6.73, 1.51, 5.13], [3.14, 5.3, 5.72], [2.1, 7.91, 0.49], [1.58, 9.75, 5.78], [9.19, 5.18, 5.08], [1.86, 8.53, 7.18], [8.43, 3.79, 5.97], [8.46, 0.36, 2.97], [5.64, 0.88, 3.96], [4.42, 5.15, 7.71], [1.19, 1.42, 8.53], [7.68, 2.88, 4.59], [2.16, 5.02, 2.48], [3.44, 2.04, 9.35], [6.18, 2.12, 0.86], [2.5, 3.32, 7.02], [7.16, 8.92, 9.75], [3.36, 0.73, 5.64], [4.59, 7.36, 9.18], [2.69, 0.72, 7.29], [6.74, 4.65, 6.65], [7.62, 3.77, 3.07], [1.56, 6.09, 3.69], [6.97, 9.6, 3.53], [9.68, 0.81, 5.81], [2.18, 6.15, 0.21], [8.81, 1.97, 3.16], [1.07, 5.1, 5.59], [9.58, 9.04, 2.27], [9.75, 1.69, 7.29], [4.8, 3.31, 5.77], [7.83, 0.54, 6.29], [6.8, 6.23, 6.02], [2.46, 7.9, 5.59], [8.98, 3.24, 2.13], [8.38, 5.53, 6.57], [3.9, 3.08, 3.61], [8.77, 8.59, 0.59], [8.42, 1.1, 4.61], [1.69, 6.68, 1.91], [8.74, 5.0, 2.64], [7.09, 7.71, 5.29]], "C": [[2.21, 6.27, 5.13], [2.52, 9.51, 2.97], [2.51, 2.18, 8.07], [9.04, 6.96, 0.38], [1.17, 3.77, 6.38], [6.48, 6.19, 1.54], [5.68, 0.66, 7.7], [1.39, 0.74, 0.15], [4.1, 6.65, 7.82], [3.15, 3.92, 2.69], [6.68, 1.49, 6.79], [3.55, 8.52, 9.65], [7.62, 8.73, 6.58], [7.22, 4.93, 1.95], [0.38, 8.29, 7.73], [2.68, 1.14, 0.65], [3.8, 4.23, 6.54], [9.72, 3.05, 6.6], [6.49, 8.07, 3.81], [1.28, 5.23, 1.03]]}}, "density": {"method": "It's an input.", "g_per_cm3": 1.97}, "pressure": {"method": "The static pressure at that density, in r²SCAN+rVV10 by our DFT code.", "known_error": "It was within 1.5 GPa of VASP's in 19 films. It depends on the quench, and isn't a prediction of a deposited film's stress.", "gpa": -8.4}, "thermal_conductivity": {"method": "Calculated by the harmonic theory of Allen and Feldman, in r²SCAN+rVV10 without spin, by our plane-wave PAW DFT code. That relaxed the cell's atoms again at its volume, to 0.003 eV/Å, and found its force constants by perturbation theory, at 500 eV and the k-point (¼, ¼, ¼). They were interpolated to 4×4×4 wavevectors. The long-ranged forces of the Born charges are left out in this cell, where the filled and empty levels at that k-point, which may be a defect's, lie within 0.5 eV, and the levels there are smeared by 0.05 eV. A mode's diffusivity sums its couplings to the others by the heat flux, and we gave that sum's delta function a Gaussian's standard deviation of 2 meV, which is four spacings of the lower half of the modes. The modes have Bose–Einstein statistics, and the structure is frozen at every temperature. Anharmonicity, the long free paths of sound waves, any electrons' heat and a film's interfaces are left out.", "known_error": "It failed its check, and can read far too low. For 17 films of silicon nitride, silicon and carbon at room temperature, it gave a median 0.7 of the measured value, and 0.4 to 1.0 for eight in ten. It told them apart no better than one constant does. Hydrogenated silicon came out at a third of the measured value, and a bulk diamond-like carbon at under a tenth. Three carbon films read 0.8 to 1.5 at room temperature, and 0.4 to 0.9 at 100 K.", "cautions": ["Some of these results are doubtful; see the notes after them."], "at_300_k_w_per_m_k": 1.34, "along_x_y_and_z_at_300_k_w_per_m_k": [1.21, 1.43, 1.38], "by_temperature_w_per_m_k": {"100 K": 0.415, "150 K": 0.718, "200 K": 0.978, "250 K": 1.18, "300 K": 1.34, "400 K": 1.54, "500 K": 1.66, "600 K": 1.74}, "notes_on_the_results": {"cautions": ["In this cell, halving or doubling the Gaussian changes the value at 100 K by 20%."]}}, "run_times": ["r²SCAN+rVV10 relaxation, perturbation theory and Allen–Feldman sums in our DFT code (100 atoms): 329 s on 16 vCPUs (AMD EPYC)."]}